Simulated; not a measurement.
{"formula": "Li3Mn2NpS6", "space_group": "C2/m", "property": "relaxed structure and formation energy", "method": {"name": "r²SCAN", "program": "dft", "known_error": "On compounds of Pa to Cm in our tests, with or without rVV10, it missed over 50 measured formation enthalpies by 0.07 to 0.08 eV per atom and 147 volumes by 2.2% on average."}, "notes": ["A learned potential took the relaxation's first steps, and DFT finished it. No distortion of lower symmetry was looked for, except any that an order of spins or orbitals brings, so the crystal may be unstable against one.", "The values with spin–orbit coupling rest on a further run, with no atom moved and the spins started along c. All the others leave it out. With Pa to Cm we haven't tested the coupling's effect on the formation energy against measurement, and it can differ much between functionals and between programs.", "The hull is built from a list of measured and predicted phases of these elements, in the same method. Most of those were relaxed by a learned potential and then loosely by DFT, which in a few left the potential's cell as it was.", "In our tests the cohesive energies of 22 transition metals missed by 0.4 eV per atom on average, and a compound carries its elements' errors in proportion.", "In our tests the cohesive energies of Th to Cm missed by up to 1 eV per atom.", "The states at the Fermi level are averaged over about 0.1 eV.", "A label such as Li1 counts that element's sites, in the structure's order.", "Our list of phases has no other structure of this formula, so none was compared.", "A partly filled 5f shell has several states in r²SCAN, and a calculation can end in one that is up to 0.1 eV per atom above the lowest, with another gap and another ranking of the magnetic orders.", "The moments on neptunium are the spins alone, without the orbital moment, which opposes the spin and is usually as large or larger. The real moments on neptunium, and their order, may be quite different, or they may vanish.", "Neptunium has no stable isotope, so this crystal is radioactive.", "Without a U, r²SCAN can turn an insulating sulfide or selenide with moments into a metal, as r²SCAN did GaV₄S₈ in our tests, though most such metals had no gap in HSE06 either.", "r²SCAN can give a metal moments that are too large, or that the real one lacks, and can choose the wrong order."], "caution": "Some of these results are doubtful; see the notes after them.", "structure": {"cell": {"a": 6.359, "b": 11.143, "c": 6.465, "beta": 108.7}, "sites": [["Li", "2a", 0, 0, 0], ["Li", "4g", 0, 0.3313, 0], ["Mn", "4h", 0, 0.1656, 0.5], ["Np", "2d", 0, 0.5, 0.5], ["S", "4i", 0.2351, 0, 0.7451], ["S", "8j", 0.2409, 0.1735, 0.262]], "relaxed_in": "r²SCAN", "before_relaxation": {"source": "a calculated one from the Alexandria database", "space_group": "C2/m", "cell": {"a": 6.369, "b": 11.034, "c": 6.457, "beta": 109.13}, "sites": [["Li", "2a", 0, 0, 0], ["Li", "4g", 0, 0.3344, 0], ["Mn", "4h", 0, 0.1671, 0.5], ["Np", "2d", 0, 0.5, 0.5], ["S", "4i", 0.2344, 0, 0.7407], ["S", "8j", 0.2472, 0.1729, 0.2595]]}}, "values": {"formation_energy_eV_per_atom": -1.422, "energy_above_hull_meV_per_atom": 11, "cohesive_energy_eV_per_atom": 4.2, "band_gap_eV": 0.0, "states_at_fermi_level_per_eV_per_atom": 0.45, "unenhanced_sommerfeld_coefficient_mJ_per_K2_per_mol_of_atoms": 1.05, "density_g_per_cm3": 4.29, "volume_Å3_per_atom": 18.08, "magnetic_order": "ferromagnetic", "kind_of_order_is_decided_in_this_method": true, "net_moment_μB_per_formula_unit": 12.0, "formation_energy_with_spin_orbit_eV_per_atom": -1.42, "band_gap_with_spin_orbit_eV": 0.0, "states_at_fermi_level_with_spin_orbit_per_eV_per_atom": 0.47, "dimensions_of_bonding": 3, "is_polar": false, "nearest_neighbours_Å": {"Mn–S": 2.5, "Li–S": 2.56, "Np–S": 2.66}, "neighbours": {"Li1": "6 S (2 at 2.56 and 4 at 2.70 Å) [LiS₆ octahedron, angles 86 to 94°]", "Li2": "6 S (2 at 2.58, 2 at 2.70 and 2 at 2.72 Å) [LiS₆ octahedron, angles 86 to 94°]", "Mn": "6 S (2 at 2.50 and 4 at 2.58 Å) [MnS₆ octahedron, angles 87 to 93°]", "Np": "6 S (2 at 2.66 and 4 at 2.68 Å) [NpS₆ octahedron]", "S1": "3 Li (1 at 2.56 and 2 at 2.70 Å), 2 Mn at 2.58 Å and 1 Np at 2.66 Å", "S2": "2 Mn at 2.50 and 2.58 Å, 3 Li (1 at 2.58, 1 at 2.70 and 1 at 2.72 Å) and 1 Np at 2.68 Å"}, "shortest_distances_of_other_pairs_Å": {"Li–Li": 3.66, "Mn–Np": 3.68, "Mn–Mn": 3.69, "Li–Mn": 3.72, "Li–Np": 3.74}, "lowest_mixture_of_other_formulas": [{"formula": "Li2NpS3", "space_group": "Cmmm", "share_of_atoms": 0.5, "formation_energy_eV_per_atom": -1.715, "structure_is_from": "our own calculations"}, {"formula": "LiMnS2", "space_group": "Pnnm", "share_of_atoms": 0.333, "formation_energy_eV_per_atom": -1.166, "structure_is_from": "our own calculations"}, {"formula": "MnS", "space_group": "F-43m", "share_of_atoms": 0.167, "formation_energy_eV_per_atom": -1.12, "structure_is_from": "the Materials Project"}], "energy_above_that_mixture_meV_per_atom": 11}, "notes_on_the_results": {"notes": ["Through its 6 S, each Li shares edges with 6 Li, 4 Mn and 2 Np, and corners with 4 Mn and 2 Np. Through its 6 S, Mn shares edges with 6 Li, 3 Mn and 3 Np, and corners with 6 Li. Through its 6 S, Np shares edges with 6 Li and 6 Mn, and corners with 6 Li.", "The formation energy is relative to bcc Li, antiferromagnetic δ-Mn (lower in r²SCAN than its usual form), α-Np and orthorhombic S₈.", "The MnS in the mixture lies 45 meV per atom below its usual form, which is in space group Fm-3m (COD 9008675).", "Its Fermi level lies about 0.3 eV below a gap of about 0.7 eV, with 1 hole between them for every 12 atoms. r²SCAN puts the filled 5f levels of neptunium too high and the empty ones too low, which can close a gap, and then makes its magnetic order unreliable."]}, "run_times": {"relaxation_and_ground_state": ["The learned potential PET-OMat, first guess at the structure, which DFT may not use (12 atoms): 6 s on 4 vCPUs (AMD EPYC).", "r²SCAN single point (12 atoms, 45 k-points, spin-polarised): 2.8 min on 4 vCPUs (Intel Xeon).", "r²SCAN single point, 22 runs (spin-polarised): from 19 s (12 atoms, 216 k-points, light settings) to 9.1 min (24 atoms, 108 k-points, light settings) on 16 vCPUs (Intel Xeon), summing to 63 min.", "r²SCAN relaxation, 4 runs (spin-polarised): from 3.0 min (24 atoms, 90 k-points, 6 steps) to 6.6 min (24 atoms, 96 k-points, 7 steps) on 16 vCPUs (Intel Xeon), summing to 22 min.", "r²SCAN single point with band energies, 2 runs (12 atoms, 8×8×8 k-mesh, spin-polarised): 1.8 min (bands at 306 k-points) and 2.1 min (bands at 26 k-points) on 16 vCPUs (Intel Xeon).", "r²SCAN single point with density of states (12 atoms, 100 k-points, 800-point k-mesh for the density of states, spin-polarised): 54 s on 16 vCPUs (Intel Xeon).", "r²SCAN+SOC single point with density of states (12 atoms, 100 k-points, 800-point k-mesh for the density of states): 2.7 min on 16 vCPUs (Intel Xeon).", "Together these used 25 vCPU-hours."]}}